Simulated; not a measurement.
{"material": "amorphous SiO₂/largely crystalline HfO₂ with an oxide layer of 50% Ca and 50% Po", "family": "dipole layers between amorphous silica and largely crystalline hafnia", "design": {"dopant": "Ca", "codopant": "Po", "share": 50}, "added_cations_1e14_per_cm2": {"Ca": 3.63, "Po": 3.63}, "method": "Learned potentials made this structure. NEP89 quenched the two films, and PET-MAD relaxed them, and then, with every mass set to 25 u, melted the middle of the stack at 5000 K, held it at 3200 K for 4.5 ps, cooled it to 1400 K in 9 ps and then to 100 K, and relaxed it. r²SCAN at 500 eV (PAW, Γ point, dipole correction) then relaxed it for up to 12 steps, towards 0.12 eV/Å. Atoms tagged 0 stayed where the potentials put them, and those tagged 2 moved as one body. The undoped stacks' and crystalline oxides' values were calculated beforehand in the DFT code, with the same PAW files. A threshold shift is the vacuum step of a blank, which is the same stack with a layer of HfO₂, less this stack's.", "check_against_measurements": "This method missed its check: for six elements, differences between mean shifts were 0.32 V off, where 0.25 was allowed and predicting no change gives 0.44. That supports a large change's direction, and not its size. The other quantities are unchecked. No measured shift was compared for Ca. No measured shift was compared for Po.", "limits": "There is no silicon channel, gate metal or fixed charge, and the layer was put at the interface by hand. The potentials have no explicit long-range electrostatics. PET-MAD's energies favour large dipoles more than r²SCAN's do, so it probably exaggerates differences between layers. The slab's free faces can set its gap. The melt's height is fixed by an assumed volume for each oxide, which the added thickness mostly repeats.", "note": "This is one small glass. Its step scatters from glass to glass by 0.6 to 1.2 V, depending on the layer, so only the mean of many is a prediction. A state's shares are as the DFT code divides it among the atoms, and another division would give other shares.", "zero_of_the_shifts": "The blank only adds HfO₂ to HfO₂, which should shift nothing, yet its vacuum step lies 0.26 ± 0.05 V from that of the stack with no layer, for an unknown cause. So the zero of these shifts is unsure by about that much, and those from the blank were mostly more negative than the measured ones.", "threshold_shift_of_all_cells_V": {"mean": -0.968, "standard_error": 0.074, "cells": 127, "mean_from_the_stack_with_no_layer": -0.707}, "r2SCAN": {"vacuum_step_hafnia_less_silica_eV": 0.326, "slab_gap_eV": 2.522, "highest_filled_state_shares": {"O": 0.93, "Si": 0.0, "Hf": 0.04, "Po": 0.0, "Ca": 0.03}, "lowest_empty_state_shares": {"O": 0.47, "Si": 0.04, "Hf": 0.0, "Po": 0.49, "Ca": 0.01}, "threshold_shift_V": -1.622, "largest_force_left_eV_per_angstrom": 0.033, "dopants": {"Ca": {"effective_coordination_number": 5.03, "oxygen_bond_angstrom": 2.35, "share_of_its_oxygens_on_Si": 0.42, "share_of_its_oxygens_on_Hf": 0.63}, "Po": {"effective_coordination_number": 3.48, "oxygen_bond_angstrom": 2.053, "share_of_its_oxygens_on_Si": 0.45, "share_of_its_oxygens_on_Hf": 0.18}}, "Si_O_Si_bridges": 40, "oxygens_on_one_Si": 16, "O_O_bonds": 0}, "structure_from_the_learned_potentials": {"cell_angstrom": [10.5, 10.5, 29.0], "elements": "O O Si O O O O Si O O O Si O O O Si O Si Si O O O O O O O Si O Si Si O O O Si O O Si O Si O Si O O O O Si O O Si O Si O O O O Si O O Si O O Si Si O O Si Si O Si Si O O O O Hf O O O O O O O O O Hf Hf O Hf Hf O O Hf O Hf O O O Hf O Hf Hf O O O O O O Hf Hf O O O Hf Hf O O Hf O Hf O O Hf O O O Hf O O O O Hf Hf O Hf O O O Hf O O O O Hf Hf Po Po O O Po O O O O O Ca O Ca O Po Ca Ca O O O", "tags": "10001001100001100100101100100110101011111001100111110011100001001111001122121112221222121112211211212121222122111212121122221221111222112111212111111111111111111111", "positions_angstrom": [[6.336, 8.944, 9.927], [10.329, 9.98, 5.42], [3.38, 1.358, 6.123], [6.757, 5.049, 8.317], [0.782, 9.436, 9.889], [6.169, 8.656, 5.62], [4.841, 9.188, 7.802], [3.434, 8.314, 11.642], [3.412, 6.476, 16.295], [3.032, 5.545, 5.195], [8.821, 7.913, 5.496], [7.364, 7.682, 6.164], [7.902, 3.769, 6.348], [7.97, 6.922, 10.192], [3.067, 4.764, 14.037], [0.332, 0.782, 6.239], [10.494, 8.426, 7.529], [4.853, 1.962, 8.709], [10.331, 9.633, 8.618], [9.469, 2.91, 8.344], [9.281, 4.643, 10.559], [4.723, 3.605, 8.944], [6.762, 4.398, 10.719], [4.846, 0.644, 9.673], [10.488, 4.592, 6.64], [1.016, 7.548, 5.23], [10.18, 3.641, 9.655], [3.54, 8.05, 5.858], [9.413, 3.357, 6.784], [5.016, 6.458, 16.012], [1.844, 1.777, 17.712], [0.295, 0.471, 7.842], [0.326, 2.532, 10.623], [10.304, 8.426, 5.898], [4.49, 9.165, 12.583], [1.853, 0.997, 5.803], [0.785, 9.591, 11.504], [7.38, 9.172, 13.307], [2.787, 3.201, 14.131], [1.044, 0.533, 15.482], [0.697, 1.917, 12.097], [9.912, 2.078, 5.916], [6.963, 6.157, 5.86], [6.552, 2.27, 8.738], [0.877, 4.621, 9.124], [3.625, 4.202, 5.961], [1.872, 6.428, 7.361], [1.831, 8.428, 12.024], [7.684, 8.248, 9.293], [3.813, 6.781, 11.894], [6.297, 3.843, 9.274], [1.471, 0.515, 11.857], [3.558, 1.579, 7.73], [3.666, 2.724, 5.272], [5.856, 5.148, 15.634], [4.905, 9.54, 9.374], [1.824, 3.089, 15.486], [4.324, 0.111, 5.656], [2.386, 6.914, 5.877], [5.187, 4.408, 6.329], [7.48, 7.823, 7.763], [7.983, 5.504, 11.058], [4.714, 9.126, 6.201], [2.556, 3.998, 7.185], [7.87, 5.888, 12.6], [1.038, 1.929, 16.304], [1.09, 9.641, 16.335], [9.802, 1.659, 12.884], [6.7, 4.818, 6.706], [1.29, 4.928, 7.597], [4.045, 2.226, 14.373], [8.812, 9.445, 9.247], [6.436, 5.702, 23.74], [1.186, 8.456, 21.98], [3.017, 3.246, 18.643], [1.178, 5.728, 21.789], [3.15, 7.0, 19.522], [2.918, 4.588, 20.2], [6.383, 1.812, 19.896], [4.69, 8.458, 21.968], [4.689, 0.483, 21.783], [6.437, 0.452, 23.736], [2.591, 9.103, 16.119], [2.934, 5.704, 23.734], [9.939, 9.576, 22.277], [8.185, 1.739, 23.373], [2.902, 1.873, 20.061], [8.185, 6.988, 23.37], [1.244, 0.632, 19.658], [5.32, 7.171, 17.494], [9.861, 5.12, 16.626], [4.686, 1.741, 23.367], [4.685, 3.207, 21.978], [4.612, 0.516, 19.684], [6.396, 4.51, 20.17], [9.936, 8.141, 23.805], [8.201, 7.458, 18.046], [8.296, 0.829, 19.686], [6.434, 8.143, 23.792], [4.832, 5.888, 19.712], [4.686, 6.993, 23.362], [8.272, 3.886, 14.665], [6.434, 2.893, 23.801], [6.454, 9.907, 16.56], [1.182, 3.204, 21.977], [9.933, 5.699, 23.74], [8.192, 8.453, 21.98], [9.939, 8.504, 18.384], [9.932, 4.323, 22.27], [9.933, 2.891, 23.798], [8.08, 2.169, 18.126], [9.892, 4.61, 19.998], [8.132, 6.053, 19.636], [2.933, 4.324, 22.27], [10.03, 9.828, 20.142], [2.94, 8.142, 23.791], [3.201, 7.994, 17.736], [9.94, 0.45, 23.749], [9.631, 3.601, 18.142], [9.972, 7.082, 19.855], [2.934, 2.892, 23.797], [2.939, 9.575, 22.266], [8.192, 0.477, 21.792], [4.687, 5.728, 21.785], [8.444, 10.003, 18.192], [1.184, 1.739, 23.369], [2.941, 0.451, 23.734], [6.466, 9.843, 20.004], [5.389, 7.617, 14.891], [6.395, 7.115, 19.841], [6.317, 3.176, 18.419], [6.436, 4.324, 22.272], [8.183, 3.2, 21.977], [1.183, 6.99, 23.369], [10.118, 1.902, 19.538], [10.03, 2.322, 16.565], [8.184, 5.727, 21.788], [1.206, 5.913, 19.603], [6.299, 2.441, 16.227], [2.871, 9.867, 20.186], [1.182, 0.481, 21.788], [1.22, 7.232, 17.977], [6.443, 9.576, 22.267], [6.598, 8.808, 18.167], [5.974, 7.724, 12.952], [8.894, 5.796, 14.955], [9.822, 9.456, 12.161], [0.19, 5.773, 14.072], [8.184, 0.371, 12.364], [7.315, 1.316, 13.962], [10.256, 8.76, 16.226], [4.575, 1.884, 18.098], [4.487, 9.542, 18.227], [1.031, 9.912, 17.995], [1.856, 5.772, 12.543], [1.314, 4.386, 18.183], [4.621, 0.531, 16.113], [3.668, 8.835, 10.117], [6.267, 3.332, 14.458], [8.154, 0.819, 16.172], [1.496, 5.432, 15.982], [7.87, 4.648, 18.194], [1.744, 2.913, 12.844], [4.633, 4.476, 18.228]]}, "structure_after_r2SCAN": {"cell_angstrom": [10.5, 10.5, 29.0], "elements": "O O Si O O O O Si O O O Si O O O Si O Si Si O O O O O O O Si O Si Si O O O Si O O Si O Si O Si O O O O Si O O Si O Si O O O O Si O O Si O O Si Si O O Si Si O Si Si O O O O Hf O O O O O O O O O Hf Hf O Hf Hf O O Hf O Hf O O O Hf O Hf Hf O O O O O O Hf Hf O O O Hf Hf O O Hf O Hf O O Hf O O O Hf O O O O Hf Hf O Hf O O O Hf O O O O Hf Hf Po Po O O Po O O O O O Ca O Ca O Po Ca Ca O O O", "tags": "10001001100001100100101100100110101011111001100111110011100001001111001122121112221222121112211211212121222122111212121122221221111222112111212111111111111111111111", "positions_angstrom": [[6.351, 8.931, 9.914], [10.329, 9.98, 5.42], [3.38, 1.358, 6.123], [6.757, 5.049, 8.317], [0.796, 9.369, 9.858], [6.169, 8.656, 5.62], [4.841, 9.188, 7.802], [3.514, 8.23, 11.617], [3.688, 6.311, 16.099], [3.032, 5.545, 5.195], [8.821, 7.913, 5.496], [7.364, 7.682, 6.164], [7.902, 3.769, 6.348], [7.986, 6.886, 10.161], [3.364, 4.592, 13.88], [0.332, 0.782, 6.239], [10.494, 8.426, 7.529], [4.847, 1.957, 8.713], [10.331, 9.633, 8.618], [9.469, 2.91, 8.344], [9.301, 4.587, 10.564], [4.723, 3.605, 8.944], [6.792, 4.342, 10.692], [4.855, 0.642, 9.668], [10.488, 4.592, 6.64], [1.016, 7.548, 5.23], [10.217, 3.622, 9.646], [3.54, 8.05, 5.858], [9.413, 3.357, 6.784], [5.28, 6.291, 15.822], [2.185, 1.516, 17.457], [0.295, 0.471, 7.842], [0.454, 2.504, 10.516], [10.304, 8.426, 5.898], [4.568, 9.056, 12.553], [1.853, 0.997, 5.803], [0.912, 9.527, 11.474], [7.51, 9.065, 13.017], [3.089, 3.022, 13.928], [1.298, 0.288, 15.245], [0.886, 1.864, 11.974], [9.912, 2.078, 5.916], [6.963, 6.157, 5.86], [6.542, 2.261, 8.68], [0.877, 4.65, 9.119], [3.625, 4.202, 5.961], [1.872, 6.428, 7.361], [1.916, 8.349, 11.986], [7.696, 8.233, 9.293], [3.902, 6.687, 11.748], [6.302, 3.824, 9.252], [1.636, 0.456, 11.703], [3.558, 1.579, 7.73], [3.666, 2.724, 5.272], [6.123, 4.995, 15.413], [4.917, 9.535, 9.376], [2.107, 2.85, 15.248], [4.324, 0.111, 5.656], [2.386, 6.914, 5.877], [5.187, 4.408, 6.329], [7.48, 7.823, 7.763], [8.003, 5.46, 11.036], [4.714, 9.126, 6.201], [2.556, 3.998, 7.185], [7.846, 5.857, 12.562], [1.343, 1.681, 16.078], [1.391, 9.384, 16.088], [10.001, 1.628, 12.756], [6.7, 4.818, 6.706], [1.29, 4.928, 7.597], [4.349, 2.053, 14.112], [8.816, 9.44, 9.254], [6.761, 5.429, 23.511], [1.511, 8.183, 21.75], [3.343, 2.988, 18.428], [1.502, 5.456, 21.559], [3.477, 6.743, 19.304], [3.243, 4.331, 19.968], [6.698, 1.551, 19.701], [5.015, 8.185, 21.739], [5.013, 0.21, 21.554], [6.761, 0.179, 23.506], [2.917, 8.902, 15.908], [3.258, 5.431, 23.505], [10.264, 9.303, 22.048], [8.509, 1.466, 23.144], [3.216, 1.607, 19.833], [8.51, 6.715, 23.141], [1.566, 0.362, 19.441], [5.623, 6.96, 17.295], [10.202, 4.938, 16.509], [5.011, 1.468, 23.137], [5.01, 2.934, 21.748], [4.936, 0.272, 19.466], [6.719, 4.26, 19.939], [10.261, 7.868, 23.576], [8.52, 7.194, 17.784], [8.612, 0.547, 19.474], [6.759, 7.871, 23.563], [5.158, 5.638, 19.499], [5.01, 6.72, 23.132], [8.553, 3.798, 14.504], [6.758, 2.62, 23.572], [6.785, 9.673, 16.308], [1.507, 2.931, 21.748], [10.258, 5.426, 23.511], [8.517, 8.18, 21.75], [10.259, 8.231, 18.16], [10.256, 4.05, 22.041], [10.257, 2.618, 23.568], [8.396, 1.905, 17.937], [10.226, 4.347, 19.782], [8.447, 5.799, 19.418], [3.257, 4.051, 22.041], [10.354, 9.558, 19.903], [3.264, 7.87, 23.562], [3.502, 7.814, 17.578], [10.264, 0.178, 23.52], [9.952, 3.328, 17.976], [10.282, 6.815, 19.624], [3.258, 2.62, 23.568], [3.264, 9.303, 22.037], [8.516, 0.204, 21.563], [5.012, 5.455, 21.555], [8.77, 9.745, 17.952], [1.509, 1.467, 23.14], [3.265, 0.179, 23.505], [6.805, 9.584, 19.762], [5.687, 7.464, 14.726], [6.724, 6.863, 19.606], [6.638, 2.927, 18.239], [6.761, 4.052, 22.042], [8.507, 2.927, 21.748], [1.508, 6.717, 23.14], [10.445, 1.635, 19.312], [10.347, 2.11, 16.351], [8.508, 5.454, 21.559], [1.536, 5.655, 19.392], [6.6, 2.286, 16.055], [3.18, 9.577, 19.912], [1.506, 0.208, 21.559], [1.54, 7.001, 17.783], [6.767, 9.303, 22.037], [6.932, 8.574, 17.926], [6.11, 7.638, 12.786], [9.201, 5.662, 14.946], [9.985, 9.418, 12.205], [0.412, 5.607, 13.928], [8.389, 0.298, 12.248], [7.578, 1.151, 13.853], [10.587, 8.457, 15.966], [4.903, 1.631, 17.888], [4.833, 9.332, 17.984], [1.312, 9.67, 17.741], [2.062, 5.52, 12.403], [1.648, 4.129, 17.964], [4.925, 0.276, 15.913], [3.691, 8.812, 10.097], [6.572, 3.221, 14.335], [8.474, 0.606, 16.007], [1.817, 5.206, 15.815], [8.192, 4.385, 17.973], [2.011, 2.84, 12.627], [4.953, 4.228, 18.004]]}, "run_times": ["melt and quench of 2 cells with the learned potential PET-MAD, 64 runs (164 atoms): 1,978 to 8,835 s each on 4 vCPUs (AMD EPYC, Intel Xeon).", "r²SCAN relaxation, 127 runs (164 atoms): 495 to 2,556 s each on 16 vCPUs (AMD EPYC, Intel Xeon).", "HSE06 single point, 4 runs (164 atoms): 1,406 to 2,789 s each on 16 vCPUs (Intel Xeon)."]}